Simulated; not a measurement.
{"formula": "CaPd5Si2", "space_group": "Immm", "property": "orbital make-up of the electronic states", "method": {"name": "r²SCAN, with Löwdin's projections of the states", "program": "our DFT code", "known_error": "In our tests on 61 crystals, our DFT code and VASP agreed within 0.05 eV on a centre and 1 point on a share nine times in ten, but another choice of orbitals often changes a share by 10 to 60% of itself, and typically moves a centre by 0.1 eV, or by 0.3 for an early metal's d and 0.7 for a metal's p."}, "notes": ["Our DFT code projects the states on free atoms' orbitals, made orthogonal by Löwdin's method, and our own script averages over energy, so counts and shares are approximate.", "A shell's centre is the mean energy of the middle 80% of its filled states, over all its element's atoms, and its marks are the means around their 10% and 90% points. Its count includes its share of the bonds, so a formally empty shell has one too.", "Energies are from the Fermi level, and states are counted down to −12 eV, or −17 for Si 3p. A shell may have gaps between its marks, so its centre is a mean and needn't be a level. Weight in a distant band can pull a mark far out, and the centre too.", "Densities of states are of both spins, and are converged to about 5%, except beside narrow peaks and in dips. Those at the Fermi level are averaged over about 0.1 eV, so beside a steep edge they take in its tail.", "The rest of the states lies in shells that aren't named, such as most elements' outer s, or in no orbital, as between the atoms. Most metals' empty p shells aren't projected on, so their neighbours' counts and shares take in part of that weight.", "The empty d shell of Ca is projected on for the shares, and not for the counts.", "The d shell of Ca is wide enough to take in part of the neighbours' states, so its weight at the Fermi level can be too high."], "structure": {"cell": {"a": 3.852, "b": 6.939, "c": 9.936}, "sites": [["Ca", "2a", 0, 0, 0], ["Pd", "2d", 0.5, 0, 0.5], ["Pd", "8l", 0, 0.199, 0.3481], ["Si", "4j", 0.5, 0, 0.2613]], "relaxed_in": "r²SCAN", "starting_structure": "a calculated one from the Alexandria database"}, "values": {"filled_shells": {"Pd 4d": {"electrons_per_atom": 9.3, "centre_eV": -3.54, "lower_mark_eV": -5.5, "upper_mark_eV": -1.8}, "Si 3p": {"electrons_per_atom": 2.8, "centre_eV": -4.19, "lower_mark_eV": -6.2, "upper_mark_eV": -0.6}}, "states_at_the_fermi_level_per_eV_per_atom": 0.37, "mean_states_per_eV_per_atom_in_ranges_from_the_fermi_level": {"−1.5 to 0 eV": 0.4, "−0.3 to 0 eV": 0.36, "0 to 0.3 eV": 0.38, "0 to 1.5 eV": 0.41}, "shares_at_the_fermi_level_percent": {"Pd 4d": 40, "Si 3p": 32, "Ca 3d": 9, "the rest": 19}, "states_at_the_fermi_level_per_eV_per_atom_of_its_element": {"Ca 3d": 0.27, "Pd 4d": 0.24, "Si 3p": 0.48}}, "ground_state": {"method": "r²SCAN", "program": "our DFT code", "energy_above_hull_meV_per_atom": 28, "magnetic_order": "none"}, "notes_on_the_results": {"notes": ["Within 1.5 eV of the Fermi level the density of states, per eV and atom and averaged over about 0.1 eV, is highest (0.64) at −1.40 eV. Within 1.5 eV of the Fermi level it is lowest (0.28) at −0.75 eV."]}, "run_times": {"this_property": ["Our DFT code, r²SCAN single point with density of states, 2 runs (8 atoms, 11×11×11 k-mesh, 20×20×20 k-mesh for the density of states): 49 to 50 s each on 16 vCPUs (AMD EPYC).", "Of these, the runs added for the analysis of the shells (methods run: r²SCAN) used 13 vCPU-minutes.", "Of these, the runs added for the analysis of the Fermi level (methods run: r²SCAN) used 13 vCPU-minutes.", "A calculation may also rest on runs that weren't added for it."]}}